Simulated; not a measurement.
{"formula": "Sc2CuSn6", "space_group": "Cmmm", "property": "orbital make-up of the electronic states", "method": {"name": "r²SCAN, with Löwdin's projections of the states", "program": "our DFT code", "known_error": "In our tests on 61 crystals, our DFT code and VASP agreed within 0.05 eV on a centre and 1 point on a share nine times in ten, but another choice of orbitals often changes a share by 10 to 60% of itself, and typically moves a centre by 0.1 eV, or by 0.3 for an early metal's d and 0.7 for a metal's p."}, "notes": ["Our DFT code projects the states on free atoms' orbitals, made orthogonal by Löwdin's method, and our own script averages over energy, so counts and shares are approximate.", "A shell's centre is the mean energy of the middle 80% of its filled states, over all its element's atoms, and its marks are the means around their 10% and 90% points. Its count includes its share of the bonds, so a formally empty shell has one too.", "Energies are from the Fermi level, and states are counted down to −12 eV, or −17 for Sc 3d, Sn 5s and Sn 5p. A shell may have gaps between its marks, so its centre is a mean and needn't be a level. Weight in a distant band can pull a mark far out, and the centre too.", "Densities of states are of both spins, and are converged to about 5%, except beside narrow peaks and in dips. Those at the Fermi level are averaged over about 0.1 eV, so beside a steep edge they take in its tail.", "The rest of the states lies in shells that aren't named, such as most elements' outer s, or in no orbital, as between the atoms. Most metals' empty p shells aren't projected on, so their neighbours' counts and shares take in part of that weight.", "The d shell of Sc is wide enough to take in part of the neighbours' states, so its weight in the filled states and at the Fermi level can be too high.", "These states are calculated without spin–orbit coupling, which would split Sn 5p.", "The remaining notes are on the crystal's structure and ground state.", "r²SCAN puts grey tin, the reference for Sn, about 0.1 eV per atom too far below white tin, the metal (against the real difference in Mehl et al., arXiv:2010.07168). So a metal's formation energy can be about 0.1 eV too high for each Sn atom, as our fit to measured intermetallics also finds, with a wide scatter. That changes its energy above the hull only where elemental Sn is a competing phase."], "values": {"filled_shells": {"Sc 3d": {"electrons_per_atom": 1.9, "centre_eV": -1.76, "lower_mark_eV": -5.7, "upper_mark_eV": -0.3}, "Cu 3d": {"electrons_per_atom": 9.7, "centre_eV": -3.86, "lower_mark_eV": -4.7, "upper_mark_eV": -2.9}, "Sn 5s": {"electrons_per_atom": 1.5, "centre_eV": -7.36, "lower_mark_eV": -10.2, "upper_mark_eV": -2.4}, "Sn 5p": {"electrons_per_atom": 2.7, "centre_eV": -3.31, "lower_mark_eV": -8.0, "upper_mark_eV": -0.8}}, "states_at_the_fermi_level_per_eV_per_atom": 0.32, "mean_states_per_eV_per_atom_in_ranges_from_the_fermi_level": {"−1.5 to 0 eV": 0.48, "−0.3 to 0 eV": 0.36, "0 to 0.3 eV": 0.3, "0 to 1.5 eV": 0.53}, "shares_at_the_fermi_level_percent": {"Sn 5p": 48, "Sc 3d": 35, "Sn 5s": 10, "Cu 3d": 2, "the rest": 5}, "states_at_the_fermi_level_per_eV_per_atom_of_its_element": {"Sc 3d": 0.5, "Cu 3d": 0.057, "Sn 5s": 0.048, "Sn 5p": 0.23}}, "structure": {"cell": {"a": 4.344, "b": 21.817, "c": 4.362}, "sites": [["Sc", "4i", 0, 0.1789, 0], ["Cu", "2c", 0.5, 0, 0.5], ["Sn", "4i", 0, 0.4253, 0], ["Sn", "4j", 0, 0.0752, 0.5], ["Sn", "4j", 0, 0.2954, 0.5]], "relaxed_in": "r²SCAN", "starting_structure": "a calculated one, made by putting other elements into a structure from the Materials Project or the Crystallography Open Database and relaxing it with the learned potential PET-OMat"}, "ground_state": {"method": "r²SCAN", "program": "our DFT code", "energy_above_hull_meV_per_atom": 76, "magnetic_order": "none"}, "notes_on_the_results": {"notes": ["Within 1.5 eV of the Fermi level the density of states, per eV and atom and averaged over about 0.1 eV, is highest (0.79) at the upper end of that range. Within 1.5 eV of the Fermi level it is lowest (0.29) at +0.15 eV."]}, "run_times": {"this_property": ["Our DFT code, r²SCAN single point with density of states (9 atoms, 8×8×8 k-mesh, 3,840-point k-mesh for the density of states): 53 s on 16 vCPUs (AMD EPYC)."]}}